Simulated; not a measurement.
{"formula": "KTaSiO5", "space_group": "C2/c", "property": "refractive index and optical absorption", "method": {"name": "r²SCAN by independent particles, moved to HSE06's gap, without excitons, local fields, phonons or spin–orbit coupling", "program": "dft", "known_error": "In our tests on 54 crystals with direct gaps over 1.2 eV, it missed the refractive index measured below the gap by 3% on average, while Abbe numbers were about a quarter too high, and absorption near the edge was often only half the measured."}, "notes": ["The onsets share the error of HSE06's gap. In our tests on 35 oxides of early transition metals to which it gave over 4 eV, HSE06's gap was always wider than the measured one, mostly an edge of absorption, by 1.0 eV on average.", "Coordinates of k are in the reciprocal axes of the conventional cell.", "The remaining notes are on the crystal's structure and ground state.", "In a wide-gap oxide of Ti, V, Nb, Ta, Mo or W, the gap in r²SCAN is typically 0 to 15% below the measured edge of absorption, by our tests."], "values": {"refractive_index_at_long_wavelengths": 1.85, "electronic_permittivity": 3.43, "refractive_index_at_589_nm": 1.89, "refractive_index_at_589_nm_by_polarisation": {"nearly perpendicular to the bc plane": 1.84, "along b": 1.87, "at 4° from c": 1.96}, "birefringence_at_long_wavelengths": 0.109, "birefringence_at_589_nm": 0.12, "abbe_number": 34, "onset_of_direct_absorption_at_1_per_μm_eV": 5.28, "onset_above_band_gap_eV": 0.17, "onset_of_direct_absorption_at_10_per_μm_eV": 5.65, "direct_absorption_at_589_nm_per_μm": 0, "efficiency_of_an_ideal_solar_cell_0.5_μm_thick_by_direct_absorption_percent": 0.0}, "structure": {"cell": {"a": 6.93, "b": 9.006, "c": 7.435, "beta": 116.04}, "sites": [["K", "4e", 0, 0.3316, 0.25], ["Ta", "4a", 0, 0, 0], ["Si", "4e", 0, 0.6873, 0.25], ["O", "4e", 0, 0.0584, 0.25], ["O", "8f", 0.0803, 0.2057, 0.6165], ["O", "8f", 0.1973, 0.4225, 0.892]], "relaxed_in": "r²SCAN", "starting_structure": "a calculated one from the Alexandria database"}, "ground_state": {"method": "r²SCAN", "program": "dft", "energy_above_hull_meV_per_atom": 57, "magnetic_order": "none"}, "notes_on_the_results": {"notes": ["Every transition is moved up by 1.08 eV, which makes the least direct gap 5.18 eV, as in HSE06. The band gap in HSE06 is 5.12 eV, and without phonons nothing is absorbed between the two.", "The transition across r²SCAN's least direct gap, at a point near k = (0.4, 0.03, −0.02), is weak: its Kane energy 2|p|²/m is 0.01 eV, as a mean over polarisations. The first transition at that point whose mean Kane energy is 1 eV or more lies 0.90 eV higher.", "Some polarisation reaches 1 per μm at 5.27 eV, and at 5.43 eV all of them do, a spread of 0.16 eV. The first polarisation lies nearly perpendicular to the bc plane and the last along b, 90° apart.", "Up to 12 eV, the mean ε₂, smoothed by 0.1 eV, has a peak of 6.5 at 6.3 eV."]}, "run_times": {"this_property": ["HSE06 single point with band energies (16 atoms, 30 k-points, bands at 7 k-points): 26 s on 16 vCPUs (Intel Xeon).", "r²SCAN single point with independent-particle optics (16 atoms, 84 k-points, 113 bands, k·p interpolation between the k-points): 30 s on 4 vCPUs (AMD EPYC).", "r²SCAN single point with independent-particle optics (16 atoms, 84 k-points, 1 k-point for the optics, 38 empty bands): 15 s on 4 vCPUs (AMD EPYC).", "Together these used 9.9 vCPU-minutes."]}}